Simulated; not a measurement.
{"step": "CH2C(O)CHC(CH2)O* → CH2C(O)CHC(CH)O* + H*", "covered_by": "CO*, 6 in the cell, or 6.0 a nm²", "face": "Rh(111)", "about": "Part of a network of reactions for the thermal atomic layer deposition of Rh on itself. The slab was cut from the crystal at rev-vdW-DF2's lattice (a = 3.811 Å), and is 6.6 Å thick, with its lowest 50% of atoms held. In rev-vdW-DF2's tests of this slab with Cl, CO and an adatom, a finer k-mesh than the energies' moved an energy of adsorption by up to 0.01 eV (0.6%), a wider cell (where the site was the same) by 0.04 eV (2.1%), and more held layers by 0.06 eV (3.0%), where the percentages are of those energies' mean size. The clean slab has no moment in rev-vdW-DF2, but r²SCAN+rVV10 has a magnetic state that is 3 meV an atom lower, which isn't used.", "method": "Plane-wave PAW DFT in our DFT code. rev-vdW-DF2 made the structures and vibrations, from starts that learned potentials proposed, and r²SCAN+rVV10, optB88-vdW and RPBE are single points on those structures. optB88-vdW is close kin to rev-vdW-DF2, so their agreement shows little. RPBE has no dispersion, so it binds large fragments too weakly, to the slab and to each other. A star marks what is adsorbed. Energies are electronic, with no zero-point energy unless they say so. PET-MAD ran with D3 dispersion. The slab is Rh64, with its lowest 32 atoms held, in a cell of 1.01 nm² by 22.5 Å, with a dipole correction. Its k-mesh is 2×2 shifted for structures and 3×3 shifted for energies, which are extrapolated from a Gaussian smearing of 0.2 eV. Each energy had a search for lower electronic states. rev-vdW-DF2's also tested for a magnet, and the other methods have spin only where it found one. In a bond or a structure the slab's atoms are marked (s) and the layer's (l), and z is from the slab's highest atom under the layer alone. Atoms count as bonded within 1.22 times the sum of their covalent radii plus 0.1 Å, and hollows of different stacking aren't told apart. Wavenumbers are with the slab held still, so by the reduced mass the stretch of a bond to one of its atoms is too low, by up to about half where that atom is much the lighter. The layer is held still too, so the stretch of a heavy atom's bond to one of its light atoms can be several times too low. The layer's copies are spectators, and whatever the equation names is added to them. Every structure has that same count, which stay whole on the slab but are arranged anew, and its energy is taken against the layer alone, as its own search arranged it, which needn't be the lowest way. What is added can squeeze the spectators into the rest of a small cell, which can cost more than on a wide face at this coverage. Only a metal atom that is added, bare or in a complex, may bond to spectators, and not if one of its ligands is their like. Any other bond to one counts as another species, and so as another step. Whether such a layer would form, or last at a process's temperature, isn't tested here. Each reactant and product is at its lowest found, in a cell of its own with the whole layer.", "the_layer_alone_in_rev-vdW-DF2": {"copies_by_their_bonds": {"C to 3 Rh": 6}}, "search": "The learned potential PET-MAD began 18 scans and 40 guesses with the bonds half made, tried tops in 64 further arrangements of the spectators, and refined the lowest. DFT tried 3 of its lowest paths, and a lower one may exist. Moves between sites, of the spectators too, are taken to be faster than the step.", "known_errors": ["Against 15 barriers of small molecules on Ru, Rh, Ir and NiAl, derived from measurements (three are those of functionals that match molecular beams, one of them RPBE), the mean absolute error was 0.41 eV (46% of the mean size) in rev-vdW-DF2, 0.50 (55%) in r²SCAN+rVV10, 0.35 (39%) in optB88-vdW and 0.16 (18%) in RPBE. On average rev-vdW-DF2 put the 7 from the gas 0.56 eV (77%) too low, the 5 splittings on the surface 0.29 eV (31%) too low and the 3 recombinations 0.28 eV (22%) too high. In rev-vdW-DF2, 29 differences between them of over 0.2 eV (0.87 on average) were 58% off, and 86% had the right sign. So rev-vdW-DF2 missed our pass mark (0.2 eV and 25%, with differences under 50% off and 85% right in sign). RPBE met it. Trends between faces are barely tested. No measured case had a halogen, a precursor or a large ligand, or was on Mo or a silicide.", "That check is of clean faces. Among spectators only two values were checked, water's binding among O on Ru and CO's barrier to burning among O on Rh (with 0.44 of a layer, against the measured 0.5), and the mean absolute error was 0.18 eV (20% of the mean size) in rev-vdW-DF2, 0.33 (37%) in r²SCAN+rVV10, 0.18 (21%) in optB88-vdW and 0.27 (30%) in RPBE. These are too few for a pass.", "A lower arrangement may exist. A fragment that is no step's reactant has seldom had such a start.", "Of 161 random states and tops on covered faces, a search twice as long from another seed found one lower by over 0.1 eV for 29 (18%), by 1.12 eV at most, and only a higher one for 25. It found one for 1 of the 2 that had none.", "In 14 random cases with no spin in the narrower cells, VASP's r²SCAN+rVV10 gave the saddles' heights over their two ends within 0.008 eV of this program's on average (1.0% of their mean size), and 0.04 eV at worst."], "outcome": "The top is a saddle that was converged on DFT's forces, with a negative curvature along its mode. DFT relaxations from its two sides gave the structures before and after it. Those could stop at 0.05 eV/Å, so either may be a shelf and no true minimum.", "top_above_the_reactants_eV": {"covered": {"rev-vdW-DF2": 1.18, "r²SCAN+rVV10": 1.19, "optB88-vdW": 1.25, "RPBE": 1.21, "range": "0.07 eV, 6% of their mean size (0.07 eV without RPBE)"}, "clean": {"rev-vdW-DF2": 1.13, "r²SCAN+rVV10": 1.24, "optB88-vdW": 1.2, "RPBE": 0.99}}, "top_above_the_products_eV": {"covered": {"rev-vdW-DF2": 0.57, "r²SCAN+rVV10": 0.47, "optB88-vdW": 0.61, "RPBE": 0.97, "range": "0.50 eV, 76% of their mean size (0.14 eV without RPBE)"}, "clean": {"rev-vdW-DF2": 0.58, "r²SCAN+rVV10": 0.61, "optB88-vdW": 0.58, "RPBE": 0.61}}, "reaction_energy_eV": {"covered": {"rev-vdW-DF2": 0.62, "r²SCAN+rVV10": 0.72, "optB88-vdW": 0.64, "RPBE": 0.23, "range": "0.49 eV, 89% of their mean size (0.10 eV without RPBE)", "signs": "agree"}, "clean": {"rev-vdW-DF2": 0.54, "r²SCAN+rVV10": 0.63, "optB88-vdW": 0.62, "RPBE": 0.38}}, "rise_of_the_top_from_the_clean_face_eV": {"rev-vdW-DF2": 0.39, "r²SCAN+rVV10": 0.22, "optB88-vdW": 0.33, "RPBE": 1.24, "range": "1.02 eV, 187% of their mean size (0.17 eV without RPBE)", "signs": "agree"}, "rates": {"about": "By transition-state theory, at kT/h over the highest in free energy of the top and the two sides, with no tunnelling, diffusion or count of equivalent paths. Where two fragments meet, a constant is per site, and is to be multiplied by both coverages. The adsorbate's atoms vibrate harmonically on a rigid slab, with imaginary modes and those under 50 cm⁻¹ raised to that, which understates the entropy of what is loosely bound. They leave out the layer's own vibrations and the entropy of its arrangements.", "°C": [200, 300, 400], "forward": {"rev-vdW-DF2_zero_point_change_to_the_top_eV": -0.16, "rev-vdW-DF2_prefactor_over_the_top_at_300_°C_per_s": "7.5e+12", "log10_rate_constant_per_s": {"rev-vdW-DF2": [1.9, 3.9, 5.3], "r²SCAN+rVV10": [1.8, 3.8, 5.2], "optB88-vdW": [1.2, 3.3, 4.8], "RPBE": [1.7, 3.7, 5.1], "range": [0.7, 0.6, 0.5], "range_without_RPBE": [0.7, 0.6, 0.5]}}, "backward": {"rev-vdW-DF2_zero_point_change_to_the_top_eV": 0.01, "rev-vdW-DF2_prefactor_over_the_top_at_300_°C_per_s": "2.2e+12", "log10_rate_constant_per_s": {"rev-vdW-DF2": [6.1, 7.3, 8.0], "r²SCAN+rVV10": [7.2, 8.1, 8.8], "optB88-vdW": [5.7, 6.9, 7.7], "RPBE": [1.9, 3.7, 5.0], "range": [5.3, 4.4, 3.8], "range_without_RPBE": [1.5, 1.2, 1.1]}}}, "in_rev-vdW-DF2": {"apart": {"CH2C(O)CHC(CH2)O*": "C to 1 Rh (×4); O to 1 Rh (×2)", "CH2C(O)CHC(CH)O*": "C to 2 Rh; C to 1 Rh (×2); O to 1 Rh", "H*": "H to 3 Rh"}, "along_the_path": {"before": {"eV_against_the_top_on_the_structures_mesh": -1.07, "parting_C1–H3_Å": 1.1, "bonded": "C to 1 Rh (×3); O to 1 Rh (×2)"}, "top": {"eV_against_the_top_on_the_structures_mesh": 0.0, "parting_C1–H3_Å": 1.73, "bonded": "C to 2 Rh; H to 1 Rh; C to 1 Rh (×3); O to 1 Rh (×2)"}, "after": {"eV_against_the_top_on_the_structures_mesh": -0.05, "parting_C1–H3_Å": 2.17, "bonded": "C to 2 Rh; H to 1 Rh; C to 1 Rh (×3); O to 1 Rh (×2)"}}, "at_the_top": {"bonds_to_the_slab_Å": {"C1–Rh(s)": [2.04, 2.11], "H3–Rh(s)": [1.59], "C4–Rh(s)": [2.27], "O5–Rh(s)": [2.13], "C6–Rh(s)": [2.15], "C9–Rh(s)": [2.17], "O12–Rh(s)": [2.07]}, "own_bonds_Å": {"C1–C4": 1.5, "C4–O5": 1.31, "C4–C6": 1.44, "C6–C8": 1.46, "C8–C9": 1.44, "C8–O12": 1.31}, "bader_charge_e": -0.64, "bader_charges_e": {"C1": -0.2, "C4": 0.67, "O5": -1.0, "C6": -0.1, "C8": 0.67, "C9": -0.11, "O12": -1.01}, "work_function_eV": {"the_layer_alone": 6.9, "with_it": 6.36}, "wavenumbers_cm-1": "631i 126 152 213 283 299 316 349 370 408 435 485 516 549 609 620 644 767 834 846 882 929 990 1001 1092 1108 1246 1286 1309 1384 1415 1945 2986 3057 3059 3153", "to_the_nearest_spectators_Å": ["H10–O(l) 2.19", "H11–O(l) 2.47", "H7–O(l) 2.63"], "structure_Å": "C1 0.00 0.00 1.53; H2 -0.59 0.53 2.30; H3 -0.97 -1.42 1.67; C4 1.43 -0.32 1.85; O5 2.29 0.67 1.94; C6 1.81 -1.70 2.00; H7 1.06 -2.43 2.32; C8 3.19 -2.19 2.03; C9 4.35 -1.36 2.11; H10 5.24 -1.87 2.48; H11 4.20 -0.35 2.50; O12 3.31 -3.49 1.95; Rh(s) 0.36 1.01 -0.20; Rh(s) -0.88 -1.26 0.09; Rh(s) 1.77 -1.38 -0.12; Rh(s) 3.03 1.01 -0.03; Rh(s) 4.44 -1.32 -0.05; Rh(s) 3.13 -3.66 -0.11; O(l) 7.14 -2.96 2.53; O(l) 4.84 2.03 2.69; O(l) -0.78 -4.29 2.55"}}, "run_times": ["a search for a fragment's layers with the learned potential PET-MAD (104 atoms): 1,546 s on 16 vCPUs (AMD EPYC).", "anneals by molecular dynamics, and relaxations with a learned potential, and not DFT (76 atoms): 81 s on one shared H100.", "relaxations with a learned potential, and not DFT (76 atoms): 2 s on one shared H100.", "rev-vdW-DF2 relaxation of a slab in our DFT code, 5 runs (76 atoms): 43 to 231 s each on 16 vCPUs (AMD EPYC, Intel Xeon).", "rev-vdW-DF2 single point on a slab in our DFT code, with a search for lower electronic states, 4 runs (76 to 88 atoms): 33 to 343 s each on 16 vCPUs (AMD EPYC).", "a search for a fragment's poses with the learned potential PET-MAD (76 atoms): 205 s on 16 vCPUs (AMD EPYC).", "a search for a step's saddles with the learned potential PET-MAD, 2 runs (76 to 88 atoms): 1,425 to 1,432 s each on 16 vCPUs (AMD EPYC, Intel Xeon).", "a search for a fragment's poses among spectators with the learned potential PET-MAD (88 atoms): 241 s on 16 vCPUs (AMD EPYC).", "rev-vdW-DF2 search for a saddle and its ends in our DFT code, with the learned potential PET-MAD choosing the steps (88 atoms): 990 s on 16 vCPUs (Intel Xeon).", "r²SCAN+rVV10 single point on a slab in our DFT code, with a search for lower electronic states, 2 runs (76 to 88 atoms): 191 to 193 s each on 16 vCPUs (AMD EPYC).", "optB88-vdW single point on a slab in our DFT code, with a search for lower electronic states, 2 runs (76 to 88 atoms): 49 to 56 s each on 16 vCPUs (AMD EPYC).", "RPBE single point on a slab in our DFT code, with a search for lower electronic states, 2 runs (76 to 88 atoms): 45 to 150 s each on 16 vCPUs (AMD EPYC, Intel Xeon).", "rev-vdW-DF2 force constants of an adsorbate by finite differences in our DFT code, 2 runs (88 atoms): 611 to 694 s each on 16 vCPUs (AMD EPYC, Intel Xeon)."]}